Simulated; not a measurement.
{"formula": "Tl2GaF8", "space_group": "C2/m", "property": "plasma frequency and Fermi velocity", "method": {"name": "r²SCAN", "program": "The DFT code and BoltzTraP2 26.3.1", "known_error": "In our tests on 28 metals, its plasma frequencies missed the measured ones by 13% in the median and were mostly too high, most of all in the magnets Fe and FeSn, at 1.7 and 2.6 times the measured."}, "notes": ["BoltzTraP2 interpolated the bands from 392 irreducible k-points. The sums over the Fermi surface are at 300 K, without spin–orbit coupling. The plasma frequency is Drude's, unscreened. All electrons are taken to have one mean free path λ, which isn't calculated. Correlations that make electrons heavier are left out."], "caution": "The crystal's structure or ground state is in some doubt; see the notes after the results.", "values": {"plasma_frequency_eV": 2.27, "rms_fermi_velocity_1e5_m_per_s": 4.95, "resistivity_times_mean_free_path_1e-16_ohm_m2": 49.6, "lowest_plasma_frequency_eV": 1.54, "highest_plasma_frequency_eV": 3.19, "resistivity_times_mean_free_path_along_best_axis_1e-16_ohm_m2": 25.9, "resistivity_times_mean_free_path_along_worst_axis_1e-16_ohm_m2": 109}, "structure": {"cell": {"a": 9.418, "b": 7.208, "c": 4.581, "beta": 109.12}, "sites": [["Tl", "4i", 0.3319, 0, 0.6356], ["Ga", "2a", 0, 0, 0], ["F", "4i", 0.1215, 0, 0.7573], ["F", "4i", 0.4113, 0, 0.1984], ["F", "8j", 0.1339, 0.1825, 0.256]], "relaxed_in": "r²SCAN", "starting_structure": "a calculated one from the Alexandria database"}, "ground_state": {"method": "r²SCAN", "program": "dft", "energy_above_hull_meV_per_atom": 66, "magnetic_order": "none"}, "notes_on_the_results": {"notes": ["The plasma frequency is 3.19 eV at 3° from c, 1.70 at 3° from the normal to the bc plane and 1.54 along b, with a root mean square of 2.27. On their own k-mesh, these sums have 0.11 states per eV and atom at the Fermi level.", "The resistivity times λ is 25.9 × 10⁻¹⁶ Ω m² along c, 79.0 normal to the bc plane and 109 along b, with a harmonic mean of 49.6.", "The remaining notes are on the crystal's structure and ground state.", "The ground state's Fermi level lies about 1.9 eV above a gap of about 1.6 eV, with 1 electron between them for every 11 atoms.", "In our runs, under 1% of the halogen-rich crystals that began from a measured structure were metals without moments. So the real crystal may distort, split its valences or take moments, and have a gap, though HSE06 seldom opened one in such a metal's own structure."]}, "run_times": {"this_property": ["r²SCAN single point with band energies, 3 runs (11 atoms, 324 k-points): from 5 s (bands at 144 k-points) to 12 s (bands at 392 k-points) on 16 vCPUs, summing to 25 s.", "BoltzTraP2, band interpolation and Boltzmann transport, 2 runs (11 atoms, 2 bands): 2 s (144 irreducible k-points) and 2 s (392 irreducible k-points) on 4 vCPUs (AMD EPYC).", "Together these used 6.9 vCPU-minutes."]}}